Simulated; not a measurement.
{"formula": "Ca2GaTaO6", "space_group": "C2/m", "property": "elastic stiffness", "method": {"name": "r²SCAN, from the stresses under strains of about 1% with the atoms relaxed, at 0 K", "program": "dft", "known_error": "In our tests of r²SCAN on semiconductors and insulators without moments, the bulk modulus was typically 6% from the measured one (167 crystals), and the shear modulus 4%, mostly too high (57)."}, "notes": ["The constants are the independent ones, in Voigt's notation, with x along a and y in the plane of a and b.", "The first three moduli are a polycrystal's, as Hill's means of Reuss's and Voigt's bounds, and they give the sound speeds and the Debye temperature. The hydrostatic bulk modulus is a single crystal's, in the limit of zero pressure. The minimum conductivity is Cahill's estimate of what vibrations alone would carry in the same solid fully disordered, at high temperature, and isn't the crystal's.", "An elastically stable crystal can still have unstable vibrations.", "The values leave out spin–orbit coupling.", "The remaining notes are on the crystal's structure and ground state.", "In a wide-gap oxide of Ti, V, Nb, Ta, Mo or W, the gap in r²SCAN is typically 0 to 15% below the measured edge of absorption, by our tests."], "structure": {"cell": {"a": 9.424, "b": 5.478, "c": 5.473, "beta": 125.26}, "sites": [["Ca", "4i", 0.251, 0, 0.7656], ["Ga", "2a", 0, 0, 0], ["Ta", "2d", 0, 0.5, 0.5], ["O", "4i", 0.2507, 0, 0.341], ["O", "8j", 0.049, 0.2492, 0.7993]], "relaxed_in": "r²SCAN", "starting_structure": "a calculated one, made by putting other elements into a structure from the Materials Project or the Crystallography Open Database and relaxing it with the learned potential PET-OMat"}, "values": {"bulk_modulus_GPa": 186, "shear_modulus_GPa": 92.9, "young_modulus_GPa": 239, "poisson_ratio": 0.29, "elastically_stable": true, "elastic_constants_GPa": {"C11": 316, "C12": 105, "C13": 132, "C22": 319, "C23": 119, "C33": 339, "C44": 86.3, "C55": 96.4, "C66": 80.8, "C15": -12.1, "C25": -4.4, "C35": -20.5, "C46": 7.6}, "density_g_per_cm3": 6.14, "hydrostatic_bulk_modulus_GPa": 185, "bulk_modulus_bounds_GPa": [185, 188], "shear_modulus_bounds_GPa": [92.1, 93.8], "universal_anisotropy_index": 0.11, "bulk_over_shear_modulus": 2.01, "young_moduli_along_x_y_z_GPa": [252, 263, 262], "linear_compressibilities_along_x_y_z_per_TPa": [1.89, 1.94, 1.57], "longitudinal_sound_speed_km_per_s": 7.11, "transverse_sound_speed_km_per_s": 3.89, "mean_sound_speed_km_per_s": 4.34, "debye_temperature_K": 571, "minimum_lattice_thermal_conductivity_W_per_m_K": 1.6}, "ground_state": {"method": "r²SCAN", "program": "dft", "energy_above_hull_meV_per_atom": 15, "magnetic_order": "none"}, "notes_on_the_results": {"notes": ["The remaining notes are on the crystal's structure and ground state.", "The crystal lies 15 meV per atom above another structure of this formula, one from our own calculations in space group P2_1/c."]}, "run_times": {"this_property": ["r²SCAN relaxation in a fixed cell for the elastic constants, 9 runs (10 atoms, 162 k-points): from 10 s (4 steps) to 35 s (5 steps) on 4 vCPUs, summing to 3.1 min."]}}